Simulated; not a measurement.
{"formula": "Ba2NiTaO6", "space_group": "Fm-3m", "property": "a calculation that gave no result", "of": {"calculation": "magnetocrystalline anisotropy", "settings": {"functional": "r2SCAN", "self-consistent": false}}, "method": {"name": "magnetocrystalline anisotropy, for the crystal as relaxed in r²SCAN+U (U = 2.4 eV on Ni)", "program": "dft"}, "notes": ["The remaining notes are on the crystal's structure and ground state.", "r²SCAN+U can choose the wrong magnetic order, or give one to a crystal that really has none."], "caution": "The crystal's structure or ground state is in some doubt; see the notes after the results.", "structure": {"cell": {"a": 8.064}, "sites": [["Ba", "8c", 0.25, 0.25, 0.25], ["Ni", "4a", 0, 0, 0], ["Ta", "4b", 0.5, 0.5, 0.5], ["O", "24e", 0.2533, 0, 0]], "relaxed_in": "r²SCAN+U (U = 2.4 eV on Ni)", "starting_structure": "a calculated one from the Open Quantum Materials Database"}, "ground_state": {"method": "r²SCAN+U", "program": "dft", "energy_above_hull_meV_per_atom": 68, "magnetic_order": "ferromagnetic"}, "notes_on_the_results": {"notes": ["No orbital moments are given, since the spins' response to spin–orbit coupling could not be solved. By its cubic symmetry the crystal has no anisotropy of second order.", "The remaining notes are on the crystal's structure and ground state.", "The crystal's relaxation began in space group I4/mmm with 10 atoms in the primitive cell, and ended within 0.03 Å of the higher symmetry of space group Fm-3m.", "The crystal comes out as a metal with its U, which suits insulators: a U favours moments, and an order of charges or orbitals that would open a gap can be missed."]}, "run_times": {"this_calculation": ["r²SCAN single point with force-theorem magnetic anisotropy, stopped by an error (10 atoms, 7×7×7 k-mesh, spin-polarised): 19 s on 16 vCPUs (AMD EPYC)."]}}